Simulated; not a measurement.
{"formula": "SrCa4(PO4)3F", "space_group": "P6_3", "property": "band gap under pressure", "method": {"name": "r²SCAN, from cells of slightly less and more volume with the shape and atoms relaxed, at 0 K", "program": "dft", "known_error": "In our tests of r²SCAN on nine mostly stiff crystals without moments, the gap's dE/d ln V was on average 1.0 eV from the measured one and its dE/dP 7 meV per GPa, though a soft crystal's error per GPa can be many times that."}, "notes": ["The remaining notes are on the crystal's structure and ground state.", "The gap in r²SCAN is typically 20 to 30% too narrow, by our tests."], "values": {"gap_slope_with_pressure_meV_per_GPa": 65.8, "gap_slope_with_log_volume_eV": -6.11, "least_direct_gap_slope_with_log_volume_eV": -6.13, "hydrostatic_bulk_modulus_GPa": 92.9}, "structure": {"cell": {"a": 9.402, "c": 6.987}, "sites": [["Sr", "2b", "1/3", "2/3", -0.0023], ["Ca", "2b", "1/3", "2/3", 0.4977], ["Ca", "6c", 0.0071, 0.2476, 0.2475], ["P", "6c", 0.0278, 0.3927, 0.7497], ["O", "6c", 0.0752, 0.3247, 0.5756], ["O", "6c", 0.0956, 0.3517, 0.9293], ["O", "6c", 0.113, 0.5817, 0.7306], ["O", "6c", 0.1597, 0.6844, 0.2636], ["F", "2a", 0, 0, 0.2686]], "relaxed_in": "r²SCAN", "starting_structure": "a calculated one from the Materials Project"}, "ground_state": {"method": "r²SCAN", "program": "dft", "energy_above_hull_meV_per_atom": 4, "band_gap_eV": 6.4, "magnetic_order": "none"}, "notes_on_the_results": {"notes": ["With 2% less and more volume (steps of 0.02 in ln V), and the shape and atoms relaxed, the pressure changes by +1.95 and −1.76 GPa, which is a bulk modulus of 92.9 GPa. Each 1% of volume changes a by 0.36% and c by 0.28%.", "The r²SCAN gap changes by +122 meV when squeezed and by −122 meV when stretched, so dE/d ln V is −6.11 eV and dE/dP is 65.8 meV per GPa.", "The least direct gap changes by +123 meV when squeezed and by −123 meV when stretched, so its dE/d ln V is −6.13 eV and its dE/dP is 66.0 meV per GPa."]}, "run_times": {"this_property": ["r²SCAN relaxation in a fixed cell, 5 runs (42 atoms, 96 k-points): from 25 s (1 step) to 54 s (5 steps) on 16 vCPUs (AMD EPYC), summing to 3.2 min.", "r²SCAN single point with band energies, 3 runs (42 atoms, 36 k-points): from 28 s to 31 s (both of those: bands at 33 k-points) on 16 vCPUs (AMD EPYC), summing to 87 s.", "Together these used 74 vCPU-minutes."]}}